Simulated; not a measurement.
{"formula": "Mg3Au2In3", "space_group": "P-62m", "property": "relaxed structure and formation energy", "method": {"name": "r²SCAN", "program": "our DFT code", "known_error": "On alloys and other crystals with few anions or none in our tests, it missed measured formation enthalpies by 0.05 eV per atom and volumes by 1.5% on average. Its competing phases and elements may have used any of our builds. Put on one zero, their energies agreed within 0.13 meV per atom in nine of ten, but about one magnetic run in fifty ended in another state."}, "notes": ["A learned potential took the relaxation's first steps, and DFT finished it. No distortion of lower symmetry was looked for, except any that an order of spins or orbitals brings, so the crystal may be unstable against one.", "The values with spin–orbit coupling rest on a further run, with no atom moved. All the others leave it out. In our tests on six compounds, our DFT code and VASP differed by 0.01 eV per atom on average in the coupling's effect on the formation energy.", "The hull is built from a list of measured and predicted phases of these elements, in the same method. Most of those were relaxed by a learned potential and then loosely by DFT, which in a few left the potential's cell as it was.", "In our tests the cohesive energies of 22 transition metals missed by 0.4 eV per atom on average, and a compound carries its elements' errors in proportion.", "The states at the Fermi level are averaged over about 0.1 eV.", "The formation energy is relative to hcp Mg, fcc Au and tetragonal In.", "Our list of phases has no other structure of this formula, so none was compared."], "structure": {"cell": {"a": 7.611, "c": 3.289}, "sites": [["Mg", "3f", 0.4085, 0, 0], ["Au", "2d", "1/3", "2/3", 0.5], ["In", "3g", 0.7604, 0, 0.5]], "relaxed_in": "r²SCAN", "before_relaxation": {"source": "a guess, made by putting other elements into another crystal's structure, and relaxing or resizing it with learned potentials", "space_group": "P-62m", "cell": {"a": 7.534, "c": 3.324}, "sites": [["Mg", "3f", 0.4106, 0, 0], ["Au", "2d", "1/3", "2/3", 0.5], ["In", "3g", 0.7632, 0, 0.5]]}}, "values": {"formation_energy_eV_per_atom": -0.36, "energy_above_hull_meV_per_atom": 22, "cohesive_energy_eV_per_atom": 2.76, "band_gap_eV": 0.0, "states_at_fermi_level_per_eV_per_atom": 0.32, "unenhanced_sommerfeld_coefficient_mJ_per_K2_per_mol_of_atoms": 0.76, "density_g_per_cm3": 8.16, "volume_Å3_per_atom": 20.63, "magnetic_order": "none", "formation_energy_with_spin_orbit_eV_per_atom": -0.37, "band_gap_with_spin_orbit_eV": 0.0, "states_at_fermi_level_with_spin_orbit_per_eV_per_atom": 0.33, "dimensions_of_bonding": 3, "is_polar": false, "nearest_neighbours_Å": {"Mg–Au": 2.83, "Au–In": 2.96}, "neighbours": {"Mg": "4 Au at 2.83 Å, 6 In (2 at 3.14 and 4 at 3.17 Å) and 2 Mg at 3.29 Å", "Au": "6 Mg at 2.83 Å, 3 In at 2.96 Å and 2 Au at 3.29 Å", "In": "2 Au at 2.96 Å, 6 Mg (2 at 3.14 and 4 at 3.17 Å) and 4 In (2 at 3.16 and 2 at 3.29 Å)"}, "lowest_mixture_of_other_formulas": [{"formula": "MgAuIn", "space_group": "F-43m", "share_of_atoms": 0.75, "formation_energy_eV_per_atom": -0.464, "structure_is_from": "Alexandria"}, {"formula": "MgIn", "space_group": "P4/mmm", "share_of_atoms": 0.25, "formation_energy_eV_per_atom": -0.136, "structure_is_from": "the Materials Project"}], "energy_above_that_mixture_meV_per_atom": 22}, "notes_on_the_results": {"notes": ["The relaxed crystal is itself among the listed phases, one built by analogy with a form of Lu₃Au₂In₃.", "No moments survive from a start with parallel spins."]}, "run_times": {"relaxation_and_ground_state": ["The learned potential PET-MAD, first guess at the structure, which DFT may not use (8 atoms): 17 s on 4 vCPUs (AMD EPYC).", "Our DFT code, r²SCAN single point, 4 runs (8 atoms): from 10 s (275 k-points, spin-polarised, light settings) to 19 s (735 k-points) on 4 vCPUs (AMD EPYC), summing to 56 s.", "Our DFT code, r²SCAN relaxation (8 atoms, 275 k-points, 5 steps): 25 s on 4 vCPUs (AMD EPYC).", "Our DFT code, r²SCAN relaxation (8 atoms, 735 k-points, 8 steps): 21 s on 16 vCPUs (AMD EPYC).", "Our DFT code, r²SCAN single point with band energies (8 atoms, 300 k-points, bands at 144 k-points): 20 s on 4 vCPUs (AMD EPYC).", "Our DFT code, r²SCAN single point with density of states (8 atoms, 144 k-points, 1,152-point k-mesh for the density of states): 19 s on 4 vCPUs (AMD EPYC).", "Our DFT code, r²SCAN+SOC single point with density of states (8 atoms, 144 k-points, 1,152-point k-mesh for the density of states): 19 s on 16 vCPUs (AMD EPYC).", "Together these used 20 vCPU-minutes."]}}